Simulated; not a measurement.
{"formula": "Pr3RuI3", "space_group": "P2_1/m", "property": "Mössbauer parameters", "of": {"nucleus": "99Ru"}, "method": {"name": "r²SCAN+rVV10", "program": "our DFT code", "known_error": "In our tests its isomer shifts missed 11 measured ones by 0.06 mm/s on average, of a range of 1.9."}, "notes": ["The parameters are for atoms at rest. Velocities are for the γ ray of 89.4 keV. The coupling is eQVzz, for the excited level's tabulated quadrupole moment Q of +231 mb (Stone, IAEA, INDC(NDS)-0833, 2021).", "The isomer shift is against Ru metal, from the density at the nucleus by a straight line that is fitted to the measured shifts of 11 sites. Four of those are complex ions, which we calculated in salts of our own choice. We haven't compared this nucleus's calculated couplings with measured ones. Any hyperfine field from the 4f moments of Pr is left out.", "Spin–orbit coupling is left out, which can move the gradients at and beside I. In our tests it moved some heavy elements' by next to nothing, and Bi's in Bi₂Se₃ by over half.", "The remaining notes are on the crystal's structure and ground state.", "Pr is calculated as trivalent, with its 4f electrons held in the core, so their moment and levels are left out. Its PAW file is pslibrary's, regenerated with an added f projector that was set by agreement with VASP.", "The ground state's values with spin–orbit coupling are our DFT code's without it, plus the changes that VASP finds in r²SCAN, since our DFT code can't add it with our PAW files that hold 4f electrons in the core."], "caution": "The crystal's structure or ground state is in some doubt; see the notes after the results.", "structure": {"cell": {"a": 9.205, "b": 4.301, "c": 12.471, "beta": 93.37}, "sites": [["Pr", "2e", 0.1011, 0.25, 0.3883], ["Pr", "2e", 0.1158, 0.25, 0.8336], ["Pr", "2e", 0.6904, 0.25, 0.3816], ["Ru", "2e", 0.1066, 0.25, 0.6195], ["I", "2e", 0.1412, 0.25, 0.1162], ["I", "2e", 0.6032, 0.25, 0.6375], ["I", "2e", 0.6268, 0.25, 0.1206]], "relaxed_in": "r²SCAN+rVV10", "starting_structure": "a calculated one from the Materials Project"}, "values": {"sites": {"Ru": {"isomer_shift_mm_per_s": 0.44, "quadrupole_coupling_mm_per_s": -0.4, "Vzz_1e21_V_per_m2": -5.18, "asymmetry": 0.78, "Vzz_axis": "at 85° to its shortest bond (to Pr)"}}}, "ground_state": {"method": "r²SCAN+rVV10", "program": "our DFT code", "energy_above_hull_meV_per_atom": 0, "magnetic_order_without_4f_moments": "none"}, "notes_on_the_results": {"notes": ["By Löwdin's projections, Ru's d orbitals hold 7.57 electrons, and dxy + dx²−y² − (dxz + dyz)/2 − dz² is −0.09, with z along the axis of Vzz. These counts move charge from anions to cations, so they compare only between sites with like neighbours, and to about 0.03 electron. A positive imbalance makes Vzz more positive, but uneven p orbitals, which aren't counted, often outweigh it.", "The remaining notes are on the crystal's structure and ground state.", "The ground state's bands, in r²SCAN+rVV10, touch or overlap only slightly, and that functional can close a real gap."]}, "run_times": {"this_property": ["Our DFT code, r²SCAN+rVV10 single point with electric field gradients, 2 runs (14 atoms): 34 s (192 k-points) and 55 s (400 k-points) on 16 vCPUs (AMD EPYC).", "Our DFT code, r²SCAN+rVV10 single point (14 atoms, 192 k-points): 45 s on 16 vCPUs (AMD EPYC).", "Together these used 36 vCPU-minutes."]}}